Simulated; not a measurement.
{"material": "amorphous Zn₇₅Sn₁₆Ge₉ oxide", "nominal_atomic_percent": {"Ge": 4.0, "O": 55.56, "Sn": 7.11, "Zn": 33.33}, "how_its_cells_were_made": "The learned potential PET-MAD-S 1.6 cooled 6 melts of about 99 atoms (starting temperature 2400 to 2600 K) at 53 to 58 K/ps, with its pressure corrected to DFT's, to 45% of their starting temperature, and then to 300 K in a few ps. VASP, in r²SCAN+rVV10 without spin, then relaxed each glass's atoms and volume at 0 K. Springs kept the hot anions from pairing. So fast a quench leaves more disorder than a real glass has, and the composition may really crystallise or unmix.", "cell": "Number 3 of 6. One cell's values scatter about the glass's.", "atoms_in_the_cell": {"Ge": 4, "O": 55, "Sn": 7, "Zn": 33}, "structure": {"method": "A learned potential's quench, last relaxed in r²SCAN+rVV10 by our DFT code.", "cubic_cell_side_angstrom": 10.615, "positions_angstrom": {"Ge": [[8.23, 6.96, 3.35], [9.19, 1.65, 8.54], [7.9, 4.07, 3.43], [1.92, 6.37, 8.66]], "O": [[7.01, 4.31, 7.87], [9.42, 8.53, 6.57], [8.66, 3.2, 4.78], [0.24, 0.19, 1.79], [4.6, 6.31, 1.57], [0.53, 3.23, 1.31], [2.9, 0.89, 2.46], [5.93, 0.81, 2.86], [1.4, 9.47, 7.73], [7.82, 0.04, 0.98], [2.92, 9.79, 0.17], [8.56, 0.1, 3.89], [2.19, 8.27, 2.47], [9.67, 5.03, 6.65], [3.81, 0.54, 7.73], [10.51, 8.51, 10.48], [2.02, 1.56, 9.68], [9.78, 7.46, 4.05], [8.13, 7.94, 1.81], [4.27, 4.52, 6.05], [1.38, 5.6, 2.27], [9.95, 3.04, 9.35], [3.86, 9.3, 5.15], [4.35, 6.65, 4.45], [9.36, 1.83, 6.78], [1.29, 4.7, 8.69], [1.46, 2.3, 6.75], [0.52, 2.29, 3.99], [7.51, 5.64, 4.48], [6.19, 3.48, 0.4], [6.25, 6.7, 6.87], [3.65, 1.59, 5.2], [6.23, 1.64, 6.05], [3.61, 3.71, 3.06], [5.34, 8.9, 1.87], [4.52, 3.33, 8.31], [7.08, 8.21, 4.07], [3.11, 3.9, 0.25], [8.47, 2.79, 2.14], [2.46, 6.92, 10.2], [8.9, 5.45, 10.22], [6.17, 3.74, 3.25], [0.9, 10.09, 4.81], [5.15, 0.94, 10.61], [0.33, 6.94, 8.18], [6.28, 9.44, 6.5], [5.6, 6.0, 9.6], [8.69, 5.36, 2.43], [8.32, 8.41, 9.12], [1.3, 4.54, 4.94], [5.61, 8.95, 9.48], [10.0, 0.22, 9.15], [7.49, 1.42, 8.91], [1.49, 7.22, 5.38], [3.27, 6.43, 7.57]], "Sn": [[1.62, 3.78, 3.05], [4.86, 0.14, 6.09], [5.06, 5.32, 7.81], [7.07, 9.68, 2.65], [10.51, 3.32, 5.8], [10.18, 8.88, 8.39], [1.36, 3.32, 10.09]], "Zn": [[2.13, 8.94, 5.98], [6.3, 2.5, 7.77], [2.84, 5.89, 5.59], [9.41, 4.16, 0.99], [5.14, 4.49, 1.64], [6.8, 1.87, 1.36], [5.03, 4.87, 4.3], [4.08, 10.16, 9.32], [3.41, 2.88, 6.72], [1.03, 7.06, 3.47], [1.8, 0.7, 7.97], [5.55, 7.91, 5.39], [7.91, 1.35, 5.28], [1.69, 10.03, 3.05], [1.68, 8.4, 0.57], [4.08, 7.75, 2.91], [9.62, 10.14, 0.49], [10.34, 6.85, 6.05], [1.83, 0.7, 0.77], [2.85, 5.7, 1.03], [4.34, 10.52, 1.48], [6.76, 10.46, 9.92], [4.49, 2.67, 10.14], [8.82, 7.37, 0.09], [7.71, 5.4, 6.39], [4.38, 1.92, 3.41], [7.08, 4.77, 9.86], [9.84, 5.08, 8.58], [9.65, 9.41, 4.89], [1.79, 1.13, 5.06], [6.77, 8.29, 7.97], [5.24, 7.55, 0.16], [9.74, 1.41, 2.81]]}}, "density": {"method": "The volume that VASP's r²SCAN+rVV10 gave after the learned potential's quench.", "known_error": "It was 4% from the measured density (root mean square) in 45 oxide glasses and dense films.", "g_per_cm3": 5.77}, "thermal_conductivity": {"method": "Calculated by the harmonic theory of Allen and Feldman, in r²SCAN+rVV10 without spin, by our plane-wave PAW DFT code. That relaxed the cell's atoms again at its volume, to 0.003 eV/Å, and found its force constants by perturbation theory, at 500 eV and Γ. They were interpolated to 4×4×4 wavevectors, with the long-ranged forces of the Born charges. A mode's diffusivity sums its couplings to the others by the heat flux, and we gave that sum's delta function a Gaussian's standard deviation of 0.99 meV, which is four spacings of the lower half of the modes. The modes have Bose–Einstein statistics, and the structure is frozen at every temperature. Anharmonicity, the long free paths of sound waves, any electrons' heat and a film's interfaces are left out.", "known_error": "It usually reads low, and it failed its check on films. For about 55 bulk oxide glasses at room temperature, it gave a median 0.8 of the measured value, and 0.65 to 1.1 for eight in ten. About a quarter of those were measured as diffusivities, which we multiplied by our own heat capacities. For 19 oxide and nitride films the median was 0.8 too, but that range was 0.5 to 1.6, and it predicted the changes between one laboratory's films no better than assuming none. In–Zn and In–Ga–Zn oxides read 0.45 to 0.75, and no oxide of Hf or Zr could be checked. Other temperatures are nearly unchecked, and the cold values can be much lower still, as Si₃N₄'s was at 100 K.", "at_300_k_w_per_m_k": 0.782, "along_x_y_and_z_at_300_k_w_per_m_k": [0.733, 0.845, 0.768], "by_temperature_w_per_m_k": {"100 K": 0.463, "150 K": 0.594, "200 K": 0.682, "250 K": 0.741, "300 K": 0.782, "400 K": 0.831, "500 K": 0.857, "600 K": 0.873}}, "dielectric_response": {"method": "Perturbation theory in r²SCAN+rVV10 by our DFT code, on a shifted 2×2×2 mesh, with the ions' part from the harmonic modes at Γ. One soft mode can dominate that part in a cell.", "known_error": "These weren't themselves checked against measurements. In 356 oxide cells both constants were a median 2% above those of a method in VASP, whose static constant erred by about 25% against measured oxides. That one was 1.6 to 1.8 times too high for five of nine films with much La or Zr, and only 0.4 to 0.6 of the four highest measured constants, those of Nb₂O₅, SrTa₂O₆, LaLuO₃ and a bismuth borate.", "electronic_dielectric_constant": 4.15, "static_dielectric_constant": 12.3, "mean_born_charges_e": {"Ge": 3.5, "O": -2.03, "Sn": 3.85, "Zn": 2.14}}, "run_times": ["r²SCAN+rVV10 relaxation, perturbation theory with a field and Allen–Feldman sums in our DFT code (99 atoms): 677 s on 16 vCPUs (Intel Xeon)."]}